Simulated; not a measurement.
{"formula": "C10H13ClN4O", "space_group": "Cc", "property": "relaxed structure and formation energy", "method": {"name": "r²SCAN+rVV10", "program": "dft", "known_error": "On molecular and organic crystals with hydrogen in our tests, none with a Hubbard U, it put 14 formation energies 0.1 eV per atom below their measured enthalpies, and made volumes 5% too small, on average. Its competing phases and elements may have used any of our builds. Put on one zero, their energies agreed within 0.13 meV per atom in nine of ten, but about one magnetic run in fifty ended in another state."}, "notes": ["The hull is built from a list of measured and predicted phases of these elements, in the same method. Most of those were relaxed by a learned potential and then loosely by DFT, which in a few left the potential's cell as it was.", "The formation energy leaves out zero-point energy, which matters with so much hydrogen, and in our tests those of compounds rich in N–H bonds lay 0.06 to 0.19 eV per atom below their measured enthalpies.", "The cohesive energy is relative to free atoms, and not to free molecules.", "An organic compound can lie far above the hull and still keep, since its bonds change only over high barriers.", "The groups are judged by their atoms' distances, and leave out bonds to metals.", "A label such as C1 counts that element's sites, in the structure's order.", "The formation energy is relative to graphite, H₂ molecules, O₂ molecules, N₂ molecules and Cl₂ molecules.", "Our list of phases has no other structure of this formula, so none was compared.", "In a crystal of molecules, the gap in r²SCAN+rVV10 was typically 35 to 45% narrower than by G₀W₀ in our tests."], "structure": {"cell": {"a": 14.187, "b": 11.017, "c": 7.368, "beta": 115.93}, "sites": [["C", "4a", 0, 0.0616, 0], ["C", "4a", 0.0266, 0.3266, 0.4078], ["C", "4a", 0.034, 0.3003, 0.6165], ["C", "4a", 0.2538, 0.2104, 0.3109], ["C", "4a", 0.3268, 0.3044, 0.4165], ["C", "4a", 0.3272, 0.4128, 0.3153], ["C", "4a", 0.3339, 0.1649, 0.7615], ["C", "4a", 0.3402, 0.1877, 0.9705], ["C", "4a", 0.4218, 0.2883, 0.6009], ["C", "4a", 0.4421, 0.1399, 0.1362], ["H", "4a", 0.0313, 0.4251, 0.3913], ["H", "4a", 0.0328, 0.2021, 0.6385], ["H", "4a", 0.0809, 0.0587, 0.4148], ["H", "4a", 0.0894, 0.2843, 0.3835], ["H", "4a", 0.1091, 0.3347, 0.7296], ["H", "4a", 0.157, 0.0291, 0.1349], ["H", "4a", 0.1871, 0.24, 0.1705], ["H", "4a", 0.2649, 0.2097, 0.6488], ["H", "4a", 0.2723, 0.1431, 0.9747], ["H", "4a", 0.327, 0.0676, 0.729], ["H", "4a", 0.3336, 0.2855, 0.99], ["H", "4a", 0.4452, 0.0413, 0.1179], ["H", "4a", 0.4456, 0.1561, 0.2855], ["O", "4a", 0.2627, 0.1016, 0.3572], ["N", "4a", 0.0086, 0.1496, 0.1308], ["N", "4a", 0.0871, 0.0061, 0.0174], ["N", "4a", 0.4079, 0.481, 0.3516], ["N", "4a", 0.4264, 0.2121, 0.7461], ["Cl", "4a", 0.2104, 0.4631, 0.1181]], "relaxed_in": "r²SCAN+rVV10", "before_relaxation": {"source": "a measured one from the Crystallography Open Database", "space_group": "Cc", "cell": {"a": 14.468, "b": 11.138, "c": 7.453, "beta": 116.53}, "sites": [["C", "4a", 0, 0.064, 0], ["C", "4a", 0.0287, 0.3275, 0.405], ["C", "4a", 0.0386, 0.2992, 0.6127], ["C", "4a", 0.2565, 0.2113, 0.3145], ["C", "4a", 0.3301, 0.3043, 0.4183], ["C", "4a", 0.3304, 0.4102, 0.3161], ["C", "4a", 0.3389, 0.1678, 0.7647], ["C", "4a", 0.3477, 0.1935, 0.9708], ["C", "4a", 0.4236, 0.2882, 0.6006], ["C", "4a", 0.4482, 0.1463, 0.1346], ["H", "4a", 0.0358, 0.4152, 0.3932], ["H", "4a", 0.0394, 0.2111, 0.6314], ["H", "4a", 0.0817, 0.0491, 0.4347], ["H", "4a", 0.0855, 0.2875, 0.3882], ["H", "4a", 0.1042, 0.3323, 0.7165], ["H", "4a", 0.1463, 0.0298, 0.1145], ["H", "4a", 0.1956, 0.2348, 0.2], ["H", "4a", 0.2758, 0.2068, 0.6623], ["H", "4a", 0.289, 0.1557, 0.9836], ["H", "4a", 0.3322, 0.0802, 0.7401], ["H", "4a", 0.3438, 0.2813, 0.9873], ["H", "4a", 0.4503, 0.0578, 0.1253], ["H", "4a", 0.4529, 0.1671, 0.2676], ["O", "4a", 0.2648, 0.104, 0.3597], ["N", "4a", 0.0099, 0.1512, 0.1309], ["N", "4a", 0.0858, 0.0086, 0.0185], ["N", "4a", 0.4097, 0.4782, 0.3507], ["N", "4a", 0.4293, 0.2122, 0.7453], ["Cl", "4a", 0.2159, 0.4587, 0.1168]]}}, "values": {"formation_energy_eV_per_atom": -0.17, "energy_above_hull_meV_per_atom": 216, "cohesive_energy_eV_per_atom": 4.68, "band_gap_eV": 3.19, "gap_is_direct": false, "least_direct_gap_eV": 3.24, "density_g_per_cm3": 1.54, "volume_Å3_per_atom": 8.93, "magnetic_order": "none", "covalent_groups_of_non_metals_per_formula_unit": {"C10H13ClN4O": 1}, "dimensions_of_bonding": 0, "is_polar": true, "nearest_neighbours_Å": {"H–N": 1.02, "C–H": 1.09, "C–O": 1.24, "C–N": 1.3, "C–C": 1.41, "C–Cl": 1.75}, "neighbours": {"C1": "3 N (2 at 1.33 and 1 at 1.37 Å)", "C2 and C7": "2 H at 1.09 to 1.10 Å (108° apart), 1 N at 1.46 Å and 1 C at 1.52 Å (N–C–C 111 to 112°)", "C3, C8 and C10": "2 H at 1.09 to 1.10 Å (107 to 108° apart) and 2 C at 1.52 Å (C–C–C 109 to 112°)", "C4": "1 H at 1.10 Å, 1 O at 1.24 Å and 1 C at 1.43 Å (O–C–C 126°)", "C5": "3 C (1 at 1.41, 1 at 1.43 and 1 at 1.45 Å)", "C6": "1 N at 1.30 Å, 1 C at 1.41 Å (N–C–C 126°) and 1 Cl at 1.75 Å", "C9": "2 N at 1.34 Å and 1 C at 1.45 Å", "H1, H2, H4, H5, H7, H8, H9, H10, H11, H12 and H13": "1 C at 1.09 to 1.10 Å", "H3": "1 N at 1.02 Å, facing 1 N at 2.14 Å (N–H···N 155°)", "H6": "1 N at 1.02 Å, facing 1 O at 1.85 Å (N–H···O 165°)", "O": "1 C at 1.24 Å", "N1 and N3": "2 C at 1.30 to 1.37 Å (115 to 118° apart)", "N2": "2 H at 1.02 Å (123° apart) and 1 C at 1.33 Å", "N4": "3 C (1 at 1.34 and 2 at 1.46 Å)", "Cl": "1 C at 1.75 Å"}, "lowest_mixture_of_other_formulas": [{"formula": "C", "share_of_atoms": 0.328}, {"formula": "NH3", "space_group": "P2_13", "share_of_atoms": 0.276, "formation_energy_eV_per_atom": -0.365, "structure_is_from": "the Materials Project"}, {"formula": "NH4Cl", "space_group": "P-43m", "share_of_atoms": 0.207, "formation_energy_eV_per_atom": -0.706, "structure_is_from": "the Materials Project"}, {"formula": "NH4CH2O2N", "space_group": "Ibam", "share_of_atoms": 0.19, "formation_energy_eV_per_atom": -0.731, "structure_is_from": "the Materials Project"}], "energy_above_that_mixture_meV_per_atom": 216}, "measured": ["Measured at 120 K: a = 14.468 Å, b = 11.138 Å, c = 7.453 Å and β = 116.53° (Cobo et al., Acta Crystallographica B, 2008; COD 2104199). The relaxed volume is 3.6% smaller. In the measured cell, the relaxed fractional coordinates put every atom but H within 0.10 Å of its measured place, and every H within 0.23 Å. A measured place of H is often rough, above all where it was found with X-rays, which hardly see H and put it too near the atom that it is bonded to."], "notes_on_the_results": {"notes": ["DFT reaches this structure both by itself and after a learned potential has taken the relaxation's first steps. No distortion of lower symmetry was looked for, except any that an order of spins or orbitals brings, so the crystal may be unstable against one.", "The strongest bonds, judged by their lengths, form separate C₁₀H₁₃ON₄Cl groups, and the shortest contact between those is H–O at 1.85 Å. Between atoms other than H it is O–N at 2.85 Å.", "No moments survive from a start with parallel spins.", "The band gap is indirect, from the zone-boundary point k = (0.5, 0.5, 0) to a point near k = (0.85, 0, −0.55). The least direct gap lies at the zone-boundary point k = (0.5, 0.5, 0). Here k is in the reciprocal axes of the conventional cell."]}, "run_times": {"relaxation_and_ground_state": ["The learned potential PET-MAD, first guess at the structure, which DFT may not use (58 atoms): 31 s on 4 vCPUs (AMD EPYC).", "r²SCAN+rVV10 single point, 2 runs (58 atoms, 24 k-points, spin-polarised): 14 to 17 s each on 16 vCPUs (AMD EPYC).", "r²SCAN+rVV10 relaxation, 4 runs (58 atoms): from 22 s (18 k-points, 7 steps) to 45 s (24 k-points, 15 steps) on 16 vCPUs (AMD EPYC), summing to 1.9 min.", "r²SCAN+rVV10 single point with band energies, 3 runs (58 atoms, 24 k-points): from 17 s (bands at 15 k-points) to 29 s (bands at 69 k-points) on 16 vCPUs (AMD EPYC), summing to 66 s.", "Together these used 58 vCPU-minutes."]}}